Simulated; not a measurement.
{"formula": "Ba2MnGaTe5", "space_group": "Cmc2_1", "property": "magnetic moments under pressure", "method": {"name": "r²SCAN+rVV10, from cells of slightly less and more volume with the shape and atoms relaxed, at 0 K", "program": "dft", "known_error": "In our tests of r²SCAN on three strongly magnetic metals, the net moment's fall with pressure was within 12% of the measured one in two of them, but three times too small in YFe₂, and in 29 crystals whose d ln m/d ln V was 1 or more, another meta-GGA found no magnetic order in half, and typically differed by a factor of two in the rest."}, "notes": ["The values leave out spin–orbit coupling.", "The remaining notes are on the crystal's structure and ground state.", "r²SCAN+rVV10 can give a metal moments that are too large, or that the real one lacks, and can choose the wrong order."], "caution": "The crystal's structure or ground state is in some doubt; see the notes after the results.", "values": {"log_moment_slope_with_log_volume": 0.38, "hydrostatic_bulk_modulus_GPa": 28.3}, "structure": {"cell": {"a": 4.331, "b": 21.136, "c": 13.38}, "sites": [["Ba", "4a", 0, 0.1201, 0], ["Ba", "4a", 0, 0.1174, 0.3811], ["Mn", "4a", 0, 0.224, 0.6564], ["Ga", "4a", 0, 0.435, 0.2329], ["Te", "4a", 0, 0.0394, 0.6254], ["Te", "4a", 0, 0.2852, 0.0228], ["Te", "4a", 0, 0.3111, 0.2832], ["Te", "4a", 0, 0.3509, 0.6901], ["Te", "4a", 0, 0.4909, 0.4044]], "relaxed_in": "r²SCAN+rVV10", "starting_structure": "a calculated one from the Alexandria database"}, "ground_state": {"method": "r²SCAN+rVV10", "program": "dft", "energy_above_hull_meV_per_atom": 69, "magnetic_order": "ferromagnetic", "kind_of_order_is_decided_in_this_method": false}, "notes_on_the_results": {"notes": ["With 2% less and more volume (steps of 0.02 in ln V), and the shape and atoms relaxed, in the same magnetic order, the pressure changes by +0.59 and −0.54 GPa, which is a bulk modulus of 28.3 GPa. Each 1% of volume changes a by 0.17%, b by 0.53% and c by 0.30%.", "The integral of the spin density's size, which is 0.57 μB per atom, changes by −0.73% when squeezed and by +0.78% when stretched, so d ln m/d ln V is 0.38. The net moment changes by 0.000 and −0.001 μB per formula unit.", "The remaining notes are on the crystal's structure and ground state.", "The crystal's relaxation moved far from the starting structure.", "The magnetic order is undecided, since the lowest states are too close to rank with confidence."]}, "run_times": {"this_property": ["r²SCAN+rVV10 relaxation in a fixed cell, 8 runs (18 atoms, 160 k-points, spin-polarised): from 2.3 min (3 steps) to 5.7 min (6 steps) on 16 vCPUs (Intel Xeon), summing to 29 min."]}}